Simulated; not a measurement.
{"formula": "La3AuZn", "space_group": "Cmcm", "property": "electric field gradients and quadrupole couplings", "method": {"name": "r²SCAN", "program": "dft", "known_error": "These runs use the DFT code's usual PAW data, as the ground state did."}, "notes": ["The gradients are for atoms at rest. Vzz is the tensor's principal value of largest size. A coupling is the size of eQVzz/h, for the isotope's tabulated quadrupole moment Q (Stone, IAEA, INDC(NDS)-0833, 2021). A site's number counts its element's sites in the structure's order.", "Spin–orbit coupling is left out, which can move the gradients at and beside Au. In our tests it moved some heavy elements' by next to nothing, and Bi's in Bi₂Se₃ by over half.", "At La1, La2, La3 and Zn, a coarser mesh of k-points may change the gradient by up to a quarter, or by 0.04 × 10²¹ V/m² where it is small.", "The gradients are those of the magnetic state, whose order, uneven filling of the orbitals or slight distortion can give a site a gradient or an asymmetry that the structure's symmetry forbids. Where it makes a site's atoms differ, the largest is given. An NQR line leaves out the hyperfine field of that order, which would split it.", "The remaining notes are on the crystal's structure and ground state.", "r²SCAN can give a metal moments that are too large, or that the real one lacks, and can choose the wrong order."], "caution": "Some of these results are doubtful; see the notes after them.", "values": {"sites": {"La1": {"Vzz_1e21_V_per_m2": 2.92, "asymmetry": 0.92, "isotope": "139La", "quadrupole_coupling_size_MHz": 14.5, "highest_NQR_line_MHz": 2.83}, "La2": {"Vzz_1e21_V_per_m2": 3.56, "asymmetry": 0.18, "isotope": "139La", "quadrupole_coupling_size_MHz": 17.7, "highest_NQR_line_MHz": 3.79}, "La3": {"Vzz_1e21_V_per_m2": 3.71, "asymmetry": 0.91, "isotope": "139La", "quadrupole_coupling_size_MHz": 18.5, "highest_NQR_line_MHz": 3.61}, "Au": {"Vzz_1e21_V_per_m2": -2.17, "asymmetry": 0.31, "Vzz_axis": "along b", "isotope": "197Au", "quadrupole_coupling_size_MHz": 28.7, "highest_NQR_line_MHz": 14.6}, "Zn": {"Vzz_1e21_V_per_m2": -1.01, "asymmetry": 0.03, "isotope": "67Zn", "quadrupole_coupling_size_MHz": 2.98, "highest_NQR_line_MHz": 0.894}}}, "structure": {"cell": {"a": 5.388, "b": 20.081, "c": 5.394}, "sites": [["La", "4c", 0, 0.0673, 0.25], ["La", "4c", 0, 0.2484, 0.25], ["La", "4c", 0, 0.4298, 0.25], ["Au", "4c", 0, 0.6567, 0.25], ["Zn", "4c", 0, 0.8458, 0.25]], "relaxed_in": "r²SCAN", "starting_structure": "a calculated one from the Alexandria database"}, "ground_state": {"method": "r²SCAN", "program": "dft", "energy_above_hull_meV_per_atom": 49, "magnetic_order": "antiferromagnetic"}, "notes_on_the_results": {"notes": ["At Au, a coarser mesh of k-points changes the gradient by 8%.", "By Löwdin's projections in the DFT code, Au's d orbitals hold 9.58 electrons, and dxy + dx²−y² − (dxz + dyz)/2 − dz² is 0.00, with z along the axis of Vzz. These counts move charge from anions to cations, so they compare only between sites with like neighbours, and to about 0.03 electron. A positive imbalance makes Vzz more positive, but uneven p orbitals, which aren't counted, often outweigh it.", "The gradient at Au is less sure than the known error says. Those of linear gold(I) were 11 to 38% too small, and those of square-planar gold(III) up to 1.9 mm/s off, most of all where the measured one is near zero.", "Where the asymmetry is near 1, Vzz's sign and axis say little."]}, "run_times": {"this_property": ["r²SCAN single point with electric field gradients (20 atoms, 324 k-points, spin-polarised): 3.0 min on 16 vCPUs (Intel Xeon).", "r²SCAN single point with electric field gradients on a coarser k-mesh as a check (20 atoms, 160 k-points, spin-polarised): 2.3 min on 16 vCPUs (Intel Xeon).", "r²SCAN single point (20 atoms, 160 k-points, spin-polarised): 1.9 min on 16 vCPUs (AMD EPYC).", "Together these used 1.9 vCPU-hours."]}}